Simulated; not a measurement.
{"material": "amorphous SiO₂/largely crystalline HfO₂ with an oxide layer of 75% Cs and 25% Ga", "family": "dipole layers between amorphous silica and largely crystalline hafnia", "design": {"dopant": "Ga", "codopant": "Cs", "share": 75}, "added_cations_1e14_per_cm2": {"Cs": 5.44, "Ga": 1.81}, "method": "Learned potentials made this structure. NEP89 quenched the two films, and PET-MAD relaxed them, and then, with every mass set to 25 u, melted the middle of the stack at 5000 K, held it at 3200 K for 4.5 ps, cooled it to 1400 K in 9 ps and then to 100 K, and relaxed it. r²SCAN at 500 eV (PAW, Γ point, dipole correction) then relaxed it for up to 12 steps, towards 0.12 eV/Å. Atoms tagged 0 stayed where the potentials put them, and those tagged 2 moved as one body. The undoped stacks' and crystalline oxides' values were calculated beforehand in the DFT code, with the same PAW files. A threshold shift is the vacuum step of a blank, which is the same stack with a layer of HfO₂, less this stack's.", "check_against_measurements": "This method missed its check: for six elements, differences between mean shifts were 0.32 V off, where 0.25 was allowed and predicting no change gives 0.44. That supports a large change's direction, and not its size. The other quantities are unchecked. No measured shift was compared for Cs. No measured shift was compared for Ga.", "limits": "There is no silicon channel, gate metal or fixed charge, and the layer was put at the interface by hand. The potentials have no explicit long-range electrostatics. PET-MAD's energies favour large dipoles more than r²SCAN's do, so it probably exaggerates differences between layers. The slab's free faces can set its gap. The melt's height is fixed by an assumed volume for each oxide, which the added thickness mostly repeats.", "note": "This is one small glass. Its step scatters from glass to glass by 0.6 to 1.2 V, depending on the layer, so only the mean of many is a prediction. A state's shares are as the DFT code divides it among the atoms, and another division would give other shares.", "zero_of_the_shifts": "The blank only adds HfO₂ to HfO₂, which should shift nothing, yet its vacuum step lies 0.26 ± 0.05 V from that of the stack with no layer, for an unknown cause. So the zero of these shifts is unsure by about that much, and those from the blank were mostly more negative than the measured ones.", "threshold_shift_of_all_cells_V": {"mean": -1.679, "standard_error": 0.126, "cells": 123, "mean_from_the_stack_with_no_layer": -1.419}, "r2SCAN": {"vacuum_step_hafnia_less_silica_eV": -0.903, "slab_gap_eV": 3.512, "highest_filled_state_shares": {"O": 0.93, "Si": 0.05, "Hf": 0.0, "Cs": 0.02, "Ga": 0.0}, "lowest_empty_state_shares": {"O": 0.51, "Si": 0.02, "Hf": 0.34, "Cs": 0.09, "Ga": 0.03}, "threshold_shift_V": -0.104, "largest_force_left_eV_per_angstrom": 0.054, "dopants": {"Cs": {"effective_coordination_number": 5.44, "oxygen_bond_angstrom": 3.047, "share_of_its_oxygens_on_Si": 0.67, "share_of_its_oxygens_on_Hf": 0.47}, "Ga": {"effective_coordination_number": 3.95, "oxygen_bond_angstrom": 1.835, "share_of_its_oxygens_on_Si": 0.12, "share_of_its_oxygens_on_Hf": 0.88}}, "Si_O_Si_bridges": 44, "oxygens_on_one_Si": 8, "O_O_bonds": 0}, "structure_from_the_learned_potentials": {"cell_angstrom": [10.5, 10.5, 30.0], "elements": "O Si O Si O O O O O O Si O Si O O O O Si O Si O O O Si O O Si O O O O Si Si Si O O Si O Si O O O O O O O Si Si Si O Si O Si Si O Si O O O O Si O Si Si O O O O O O Si O O Hf O O Hf Hf Hf Hf O Hf O O Hf O Hf Hf Hf Hf O Hf O O O Hf O O Hf Hf O O O O O O O O O O O Hf Hf O O O O O Hf O Hf Hf O Hf Hf O O O Hf O O O O O O O Hf O O O O O O O O O Cs Cs Cs Cs Cs O Ga O Cs O Ga O", "tags": "01110011101001001010010001100110000011100011000111010000011110111111101121121222211212222111122112211222212212121121222121121112222112111112121111111111111111", "positions_angstrom": [[3.092, 1.121, 7.634], [1.512, 8.873, 10.566], [5.442, 6.121, 9.523], [6.414, 7.134, 10.291], [2.183, 6.984, 5.843], [3.866, 6.94, 7.883], [1.812, 2.074, 9.842], [0.158, 8.012, 10.159], [3.722, 1.93, 11.756], [9.058, 6.115, 8.552], [4.197, 8.496, 11.762], [5.565, 9.463, 7.476], [1.804, 0.98, 8.6], [0.403, 5.427, 10.271], [3.583, 2.873, 5.82], [0.832, 9.074, 6.481], [8.921, 3.754, 10.748], [8.568, 6.41, 7.042], [3.066, 8.275, 10.592], [7.041, 9.083, 8.037], [3.903, 4.361, 8.117], [1.382, 7.684, 14.68], [1.005, 6.893, 8.154], [4.42, 4.039, 6.603], [9.868, 6.897, 6.152], [7.671, 6.277, 10.829], [4.504, 0.851, 12.768], [9.535, 0.22, 5.473], [8.294, 2.97, 8.103], [1.336, 1.54, 12.648], [3.516, 7.973, 13.156], [8.001, 0.454, 6.006], [0.483, 0.132, 6.208], [3.167, 1.306, 6.029], [6.786, 10.088, 5.268], [8.024, 4.979, 6.419], [1.712, 5.312, 11.182], [2.283, 2.696, 18.517], [0.067, 0.452, 16.398], [7.524, 7.674, 7.284], [7.779, 2.079, 5.827], [0.487, 0.898, 7.655], [6.912, 8.544, 9.582], [3.331, 0.383, 13.859], [7.997, 10.326, 7.535], [5.934, 3.531, 6.809], [3.774, 6.914, 6.239], [7.957, 2.768, 9.725], [2.175, 2.279, 11.422], [1.261, 8.97, 12.213], [7.532, 3.424, 6.751], [7.298, 4.645, 12.777], [3.947, 5.738, 8.99], [5.308, 9.598, 5.879], [4.627, 8.132, 5.527], [0.841, 7.464, 6.631], [4.285, 0.281, 5.461], [7.954, 1.271, 10.141], [4.706, 10.013, 11.845], [9.109, 10.325, 16.11], [1.973, 1.203, 14.16], [4.343, 5.45, 5.775], [10.42, 6.614, 9.308], [7.593, 4.637, 11.221], [6.643, 3.759, 10.178], [1.615, 6.329, 12.428], [1.884, 3.836, 11.784], [3.008, 5.604, 10.269], [5.778, 1.39, 13.479], [1.712, 0.873, 5.396], [1.88, 7.76, 13.178], [5.553, 7.624, 11.599], [3.726, 3.134, 22.725], [0.874, 6.634, 16.37], [2.892, 10.167, 19.233], [8.926, 8.38, 24.68], [8.986, 10.256, 20.546], [10.223, 3.129, 24.308], [2.312, 8.382, 23.207], [4.975, 3.13, 24.31], [6.447, 10.13, 22.918], [4.417, 10.229, 20.553], [5.088, 4.842, 20.981], [8.976, 6.629, 22.722], [6.606, 8.273, 19.107], [8.926, 1.382, 24.68], [10.223, 6.629, 24.308], [10.224, 10.128, 24.309], [7.56, 1.38, 23.204], [3.89, 3.171, 20.376], [10.478, 2.079, 16.686], [6.359, 4.881, 19.386], [4.997, 1.587, 20.69], [8.975, 10.128, 22.722], [3.677, 8.382, 24.683], [9.017, 6.48, 20.616], [0.402, 9.854, 20.327], [3.677, 4.886, 24.684], [2.311, 4.883, 23.208], [4.161, 6.688, 20.712], [8.424, 9.488, 18.797], [0.868, 4.88, 24.73], [3.677, 1.383, 24.682], [8.927, 4.881, 24.681], [1.198, 6.632, 22.919], [1.117, 5.07, 17.884], [8.977, 3.13, 22.721], [6.12, 8.379, 24.728], [6.828, 8.307, 17.048], [6.448, 3.129, 22.919], [7.832, 1.334, 21.112], [4.974, 10.129, 24.309], [1.388, 1.134, 19.398], [8.047, 8.367, 21.021], [6.119, 1.379, 24.731], [2.108, 7.591, 17.617], [1.198, 3.13, 22.921], [1.198, 10.132, 22.92], [7.561, 4.88, 23.204], [0.901, 0.304, 14.978], [2.31, 1.381, 23.208], [1.441, 3.394, 16.698], [5.599, 9.975, 18.985], [7.56, 8.38, 23.205], [1.533, 8.588, 19.226], [2.564, 5.036, 20.761], [5.215, 6.637, 18.966], [3.726, 10.131, 22.724], [4.974, 6.629, 24.308], [6.447, 6.629, 22.917], [3.727, 6.632, 22.724], [2.626, 8.069, 20.846], [2.343, 2.481, 15.092], [0.869, 8.38, 24.732], [9.639, 7.421, 16.616], [10.146, 4.638, 20.506], [8.794, 3.085, 20.517], [7.701, 4.892, 21.119], [0.286, 7.036, 19.787], [0.869, 1.379, 24.732], [0.84, 10.313, 17.681], [6.119, 4.878, 24.73], [5.307, 8.34, 20.924], [2.375, 1.614, 21.049], [7.795, 6.472, 19.083], [0.907, 4.849, 15.44], [9.417, 3.048, 13.694], [7.993, 10.159, 12.149], [4.096, 9.208, 16.281], [7.679, 6.974, 14.274], [6.591, 1.559, 17.174], [7.739, 3.486, 18.934], [1.118, 5.301, 19.673], [9.991, 1.653, 19.774], [4.589, 4.259, 13.508], [1.674, 10.12, 9.56], [8.571, 8.832, 17.046], [4.921, 3.658, 18.731]]}, "structure_after_r2SCAN": {"cell_angstrom": [10.5, 10.5, 30.0], "elements": "O Si O Si O O O O O O Si O Si O O O O Si O Si O O O Si O O Si O O O O Si Si Si O O Si O Si O O O O O O O Si Si Si O Si O Si Si O Si O O O O Si O Si Si O O O O O O Si O O Hf O O Hf Hf Hf Hf O Hf O O Hf O Hf Hf Hf Hf O Hf O O O Hf O O Hf Hf O O O O O O O O O O O Hf Hf O O O O O Hf O Hf Hf O Hf Hf O O O Hf O O O O O O O Hf O O O O O O O O O Cs Cs Cs Cs Cs O Ga O Cs O Ga O", "tags": "01110011101001001010010001100110000011100011000111010000011110111111101121121222211212222111122112211222212212121121222121121112222112111112121111111111111111", "positions_angstrom": [[3.092, 1.121, 7.634], [1.475, 8.892, 10.534], [5.43, 6.13, 9.525], [6.369, 7.165, 10.291], [2.183, 6.984, 5.843], [3.866, 6.94, 7.883], [1.769, 2.139, 9.758], [0.118, 8.04, 10.116], [3.627, 1.953, 11.701], [9.058, 6.115, 8.552], [4.127, 8.534, 11.748], [5.565, 9.463, 7.476], [1.804, 0.98, 8.6], [0.374, 5.433, 10.252], [3.583, 2.873, 5.82], [0.832, 9.074, 6.481], [8.813, 3.818, 10.751], [8.568, 6.41, 7.042], [3.021, 8.286, 10.565], [7.041, 9.083, 8.037], [3.903, 4.361, 8.117], [1.216, 7.733, 14.58], [1.005, 6.893, 8.154], [4.42, 4.039, 6.603], [9.868, 6.897, 6.152], [7.61, 6.299, 10.834], [4.363, 0.894, 12.751], [9.535, 0.22, 5.473], [8.294, 2.97, 8.103], [1.154, 1.545, 12.443], [3.437, 8.017, 13.139], [8.001, 0.454, 6.006], [0.483, 0.132, 6.208], [3.167, 1.306, 6.029], [6.786, 10.088, 5.268], [8.024, 4.979, 6.419], [1.686, 5.33, 11.154], [1.715, 2.79, 18.192], [-0.392, 0.446, 16.018], [7.524, 7.674, 7.284], [7.779, 2.079, 5.827], [0.487, 0.898, 7.655], [6.894, 8.558, 9.577], [3.113, 0.446, 13.764], [7.997, 10.326, 7.535], [5.934, 3.531, 6.809], [3.774, 6.914, 6.239], [7.926, 2.79, 9.714], [2.091, 2.321, 11.339], [1.198, 9.008, 12.161], [7.532, 3.424, 6.751], [6.961, 4.584, 12.656], [3.947, 5.738, 8.99], [5.308, 9.598, 5.879], [4.627, 8.132, 5.527], [0.841, 7.464, 6.631], [4.285, 0.281, 5.461], [7.948, 1.317, 10.214], [4.626, 10.051, 11.846], [8.661, 10.356, 15.616], [1.707, 1.223, 13.972], [4.343, 5.45, 5.775], [10.408, 6.623, 9.297], [7.431, 4.65, 11.151], [6.579, 3.765, 10.037], [1.59, 6.363, 12.375], [1.865, 3.866, 11.757], [2.984, 5.622, 10.246], [5.599, 1.444, 13.523], [1.712, 0.873, 5.396], [1.797, 7.795, 13.117], [5.487, 7.672, 11.573], [3.045, 3.251, 22.284], [0.374, 6.657, 16.096], [2.269, 10.268, 18.867], [8.245, 8.498, 24.239], [8.347, 10.396, 20.126], [9.542, 3.246, 23.867], [1.631, 8.499, 22.766], [4.294, 3.247, 23.868], [5.766, 10.247, 22.476], [3.797, 10.344, 20.156], [4.408, 4.966, 20.508], [8.294, 6.746, 22.281], [6.008, 8.384, 18.712], [8.245, 1.5, 24.238], [9.542, 6.746, 23.866], [9.543, 10.246, 23.868], [6.879, 1.497, 22.763], [3.202, 3.288, 19.911], [10.03, 2.063, 16.346], [5.685, 5.002, 18.924], [4.313, 1.723, 20.254], [8.294, 10.246, 22.281], [2.996, 8.5, 24.242], [8.339, 6.575, 20.188], [-0.243, 9.986, 19.952], [2.996, 5.004, 24.243], [1.63, 5.0, 22.767], [3.496, 6.812, 20.275], [7.841, 9.639, 18.362], [0.186, 4.997, 24.289], [2.996, 1.5, 24.241], [8.246, 4.999, 24.239], [0.517, 6.749, 22.478], [0.467, 5.096, 17.554], [8.296, 3.247, 22.28], [5.439, 8.496, 24.287], [6.299, 8.428, 16.647], [5.767, 3.246, 22.478], [7.15, 1.454, 20.664], [4.293, 10.246, 23.868], [0.738, 1.227, 19.01], [7.371, 8.485, 20.554], [5.438, 1.497, 24.289], [1.584, 7.525, 17.436], [0.516, 3.247, 22.479], [0.517, 10.249, 22.479], [6.88, 4.997, 22.763], [0.596, 0.297, 14.706], [1.629, 1.498, 22.767], [0.919, 3.459, 16.363], [5.016, 10.096, 18.613], [6.879, 8.498, 22.764], [0.879, 8.692, 18.864], [1.886, 5.138, 20.387], [4.59, 6.785, 18.524], [3.045, 10.248, 22.283], [4.293, 6.746, 23.867], [5.766, 6.747, 22.476], [3.045, 6.75, 22.283], [1.961, 8.194, 20.483], [1.988, 2.52, 14.901], [0.188, 8.497, 24.291], [9.174, 7.546, 16.259], [9.456, 4.743, 20.094], [8.103, 3.194, 20.066], [7.006, 5.001, 20.667], [-0.386, 7.148, 19.408], [0.188, 1.496, 24.291], [0.242, 10.266, 17.344], [5.438, 4.996, 24.289], [4.656, 8.431, 20.513], [1.682, 1.737, 20.642], [7.173, 6.571, 18.621], [0.399, 4.9, 15.096], [8.809, 2.693, 13.519], [8.05, 9.965, 12.052], [3.533, 9.207, 16.106], [7.123, 6.872, 14.202], [6.0, 1.586, 16.74], [7.082, 3.609, 18.464], [0.445, 5.422, 19.321], [9.334, 1.77, 19.35], [4.334, 4.273, 13.644], [1.672, 10.15, 9.563], [8.051, 8.938, 16.653], [4.247, 3.804, 18.249]]}, "run_times": ["melt and quench of 2 cells with the learned potential PET-MAD, 64 runs (158 atoms): 3,193 to 6,081 s each on 4 vCPUs (AMD EPYC).", "r²SCAN relaxation, 125 runs (158 atoms): 126 to 1,366 s each on 16 vCPUs (AMD EPYC, Intel Xeon).", "HSE06 single point, 4 runs (158 atoms): 643 to 978 s each on 16 vCPUs (AMD EPYC, Intel Xeon)."]}